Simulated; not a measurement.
{"material": "amorphous C₇₇Si₁₇N₆ at 2.705 g/cm³", "nominal_atomic_percent": {"C": 77.0, "N": 6.0, "Si": 17.0}, "how_its_cells_were_made": "Learned potentials (NEPs) cooled 6 melts of about 100 atoms (starting temperature 4400 to 4700 K) at 39 to 660 K/ps, at the stated density. Of several coolings of each, the amorphous one of lowest energy was annealed by the learned potential PET-MAD. The amorphous ones were 4 from NEP89. VASP, in r²SCAN+rVV10 without spin, then relaxed each glass's atoms at 0 K. Springs hindered gas molecules from forming while it was hot. The density is an input. So fast a quench leaves far more dangling bonds than a real film has, and the composition may really crystallise or unmix.", "caution": "Some of these results are doubtful; see the notes after them.", "cell": "Number 4 of 4. One cell's values scatter about the glass's.", "atoms_in_the_cell": {"C": 77, "N": 6, "Si": 17}, "structure": {"method": "A learned potential's quench, last relaxed in r²SCAN+rVV10 by our DFT code.", "cubic_cell_side_angstrom": 9.699, "positions_angstrom": {"C": [[7.29, 4.97, 3.31], [8.38, 1.37, 6.68], [8.9, 3.28, 2.96], [0.03, 4.56, 8.19], [7.33, 2.66, 4.87], [3.03, 7.65, 9.46], [1.63, 7.84, 9.29], [5.29, 2.1, 8.55], [6.91, 3.4, 0.06], [2.76, 5.7, 1.11], [0.89, 1.53, 0.65], [2.41, 2.7, 5.42], [3.52, 4.81, 4.49], [2.81, 4.51, 3.34], [1.08, 1.15, 6.75], [8.95, 6.56, 6.88], [4.21, 6.17, 4.75], [1.35, 2.95, 4.6], [5.79, 6.15, 4.73], [7.51, 5.71, 8.93], [7.81, 7.13, 9.48], [4.69, 4.43, 1.72], [3.37, 4.89, 2.04], [7.26, 1.68, 5.93], [0.74, 9.6, 7.4], [6.47, 2.83, 1.6], [8.09, 6.61, 5.56], [1.44, 9.27, 8.75], [2.89, 0.22, 8.92], [8.83, 5.88, 1.73], [5.24, 8.92, 9.15], [3.33, 0.16, 2.4], [0.76, 6.96, 0.27], [3.6, 6.53, 0.35], [0.89, 8.09, 3.03], [9.6, 3.48, 9.12], [6.44, 5.74, 7.96], [2.31, 3.9, 7.82], [6.08, 3.49, 4.7], [8.47, 3.29, 0.33], [3.77, 8.82, 9.15], [4.84, 2.91, 5.0], [0.47, 4.13, 2.72], [1.57, 3.81, 3.48], [0.46, 5.29, 1.91], [1.69, 5.97, 6.86], [0.69, 6.84, 6.62], [0.42, 0.16, 0.06], [5.55, 5.24, 0.9], [8.09, 4.62, 1.22], [5.95, 3.29, 8.59], [0.06, 2.52, 5.04], [6.34, 4.84, 4.28], [3.57, 3.75, 7.03], [8.99, 7.09, 0.74], [7.63, 3.87, 2.39], [2.23, 2.94, 8.8], [8.7, 5.45, 7.94], [1.01, 2.67, 9.4], [4.99, 6.36, 0.37], [0.13, 7.73, 4.15], [2.37, 1.63, 6.39], [1.38, 5.96, 1.11], [9.64, 1.81, 6.23], [6.94, 4.86, 0.37], [8.69, 6.83, 4.22], [6.37, 6.96, 7.18], [5.11, 3.17, 2.08], [8.18, 6.07, 3.12], [1.31, 4.79, 7.56], [6.27, 1.27, 1.65], [8.62, 2.87, 4.33], [3.57, 3.62, 5.46], [5.65, 4.59, 7.85], [6.74, 6.58, 5.79], [4.43, 4.84, 7.29], [4.66, 1.52, 4.58]], "N": [[4.86, 9.42, 6.38], [6.39, 8.14, 2.04], [6.55, 9.11, 4.2], [8.7, 0.31, 2.28], [2.43, 8.9, 5.11], [4.0, 7.28, 3.7]], "Si": [[9.1, 1.91, 1.66], [7.93, 7.9, 7.81], [3.55, 6.37, 6.62], [5.99, 0.51, 5.38], [4.9, 8.11, 7.45], [8.57, 0.31, 8.22], [7.07, 9.64, 2.61], [3.51, 1.9, 8.05], [5.7, 7.68, 3.54], [3.51, 0.42, 5.58], [2.69, 8.49, 3.43], [6.16, 7.7, 0.43], [9.64, 8.72, 1.55], [0.94, 8.42, 5.79], [4.61, 1.45, 2.66], [6.2, 0.79, 9.46], [2.62, 0.94, 1.01]]}}, "density": {"method": "It's an input.", "g_per_cm3": 2.71}, "pressure": {"method": "The static pressure at that density, in r²SCAN+rVV10 by our DFT code.", "known_error": "It was within 1.5 GPa of VASP's in 19 films. It depends on the quench, and isn't a prediction of a deposited film's stress.", "gpa": 5.0}, "thermal_conductivity": {"method": "Calculated by the harmonic theory of Allen and Feldman, in r²SCAN+rVV10 without spin, by our plane-wave PAW DFT code. That relaxed the cell's atoms again at its volume, to 0.003 eV/Å, and found its force constants by perturbation theory, at 500 eV and the k-point (¼, ¼, ¼). They were interpolated to 4×4×4 wavevectors. The long-ranged forces of the Born charges are left out in this cell, where the filled and empty levels at that k-point, which may be a defect's, lie within 0.5 eV, and the levels there are smeared by 0.05 eV. A mode's diffusivity sums its couplings to the others by the heat flux, and we gave that sum's delta function a Gaussian's standard deviation of 2.4 meV, which is four spacings of the lower half of the modes. The modes have Bose–Einstein statistics, and the structure is frozen at every temperature. Anharmonicity, the long free paths of sound waves, any electrons' heat and a film's interfaces are left out.", "known_error": "It failed its check, and can read far too low. For 17 films of silicon nitride, silicon and carbon at room temperature, it gave a median 0.7 of the measured value, and 0.4 to 1.0 for eight in ten. It told them apart no better than one constant does. Hydrogenated silicon came out at a third of the measured value, and a bulk diamond-like carbon at under a tenth. Three carbon films read 0.8 to 1.5 at room temperature, and 0.4 to 0.9 at 100 K.", "cautions": ["Some of these results are doubtful; see the notes after them."], "at_300_k_w_per_m_k": 1.5, "along_x_y_and_z_at_300_k_w_per_m_k": [1.8, 1.46, 1.25], "by_temperature_w_per_m_k": {"100 K": 0.456, "150 K": 0.786, "200 K": 1.08, "250 K": 1.31, "300 K": 1.5, "400 K": 1.76, "500 K": 1.93, "600 K": 2.03}, "notes_on_the_results": {"cautions": ["In this cell, halving or doubling the Gaussian changes the value at 100 K by 21%."]}}, "notes_on_the_results": {"caution": ["Some or all of this glass's cells have partly unmixed, into domains about as wide as a cell. So the values can depend on the cell's size, and needn't be a uniform glass's."], "remarks": ["2 of the 6 melts ended with crystallites or stacked layers, and are left out."]}, "run_times": ["r²SCAN+rVV10 relaxation, perturbation theory and Allen–Feldman sums in our DFT code (100 atoms): 414 s on 16 vCPUs (AMD EPYC)."]}